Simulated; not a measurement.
{"formula": "Hf2InC", "space_group": "P6_3/mmc", "property": "sound speeds, the Debye temperature, and rough estimates of the thermal conductivity", "method": {"name": "Christoffel's equation for sound, starting from the crystal as relaxed in RPBE", "program": "dft", "run_in": "RPBE", "by_quantity": ["Debye temperature, longitudinal speed of sound, transverse speed of sound: RPBE, from the elastic constants"], "in_general": "The elastic constants, from strained cells in the ground state's own method, give the speeds and the Debye temperature. Cahill's model gives the conductivity of a glass, and Slack's formula a rough one for the crystal, with no scattering calculated and the anharmonicity guessed from Poisson's ratio. In our test on 51 measured crystals, with r²SCAN's elastic constants, Slack's was typically off by a factor of 2.6, either way. The ground state's own program gives the stresses. Our own scripts fit the elastic constants to them, and apply the published formulas."}, "structure": {"cell": {"a": 3.349, "c": 15.004}, "sites": [["Hf", "4f", "1/3", "2/3", 0.5817], ["In", "2c", "1/3", "2/3", 0.25], ["C", "2a", 0, 0, 0]], "relaxed_in": "RPBE", "starting_structure": "a calculated one from the Materials Project"}, "values": {"longitudinal_sound_speed_of_a_polycrystal_in_km/s": 4.68, "shear_sound_speed_of_a_polycrystal_in_km/s": 2.85, "Debye_mean_of_the_sound_speeds_in_km/s": 3.14, "highest_sound_speed_in_any_direction_in_km/s": 4.89, "lowest_sound_speed_in_any_direction_in_km/s": 2.66, "acoustic_impedance_of_a_polycrystal_in_MRayl": 51.6, "Debye_temperature_from_the_elastic_constants_in_K": 355, "least_lattice_thermal_conductivity_at_300_K_by_Cahill's_model_in_W/(m_K)": 0.77, "lattice_thermal_conductivity_at_300_K_by_Slack's_formula_in_W/(m_K)": null}, "notes_on_the_results": {"notes": ["Sound, from the elastic constants by the DFT code's RPBE: in a polycrystal 4.68 km/s lengthwise and 2.85 in shear, from a bulk modulus of 122 GPa, a shear modulus of 89.5 GPa and a density of 11.02 g/cm³. Its acoustic impedance is 51.6 MRayl.", "The three waves' speeds in km/s are 4.89, 3.03 and 2.66 along a; 4.55, 2.66 and 2.66 along c. Over all directions they range from 2.66 to 4.89.", "Debye temperature: 355 K, from a mean speed of 3.14 km/s, which is over the single crystal's directions and weights the slowest waves most.", "Cahill's model gives 0.77 W/(m K) at 300 K for the conductivity that its lattice would have as a glass, which is roughly the least that it could have.", "In RPBE it is a metal, whose electrons carry and scatter heat, so Slack's estimate is left out."]}, "run_times": {"this_calculation": ["RPBE relaxation in a fixed cell for the elastic constants, 4 runs (8 atoms, 2,000 k-points): from 13 s (3 steps) to 2.3 min (5 steps) on 16 vCPUs, summing to 3.6 min."]}}